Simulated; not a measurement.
{"formula": "BaSO3", "space_group": "Pm", "property": "electric field gradients and quadrupole couplings", "method": {"name": "r²SCAN", "program": "dft", "known_error": "In our tests on 74 crystals, 83 quadrupole couplings of various elements lay typically 10% from the measured ones, and within 25% four times in five, though small ones can be far off."}, "notes": ["The gradients are for atoms at rest. Vzz is the tensor's principal value of largest size. A coupling is the size of eQVzz/h, for the isotope's tabulated quadrupole moment Q (Stone, IAEA, INDC(NDS)-0833, 2021). A site's number counts its element's sites in the structure's order.", "The remaining notes are on the crystal's structure and ground state.", "The gap in r²SCAN is typically 20 to 30% too narrow, by our tests."], "caution": "Some of these results are doubtful; see the notes after them.", "values": {"sites": {"Ba1": {"Vzz_1e21_V_per_m2": -5.83, "asymmetry": 0.87, "isotope": "137Ba", "quadrupole_coupling_size_MHz": 33.3, "highest_NQR_line_MHz": 18.6}, "Ba2": {"Vzz_1e21_V_per_m2": -3.9, "asymmetry": 0.21, "isotope": "137Ba", "quadrupole_coupling_size_MHz": 22.3, "highest_NQR_line_MHz": 11.2}, "S1": {"Vzz_1e21_V_per_m2": -20.0, "asymmetry": 0.02, "isotope": "33S", "quadrupole_coupling_size_MHz": 33.6, "highest_NQR_line_MHz": 16.8}, "S2": {"Vzz_1e21_V_per_m2": -20.3, "asymmetry": 0.01, "isotope": "33S", "quadrupole_coupling_size_MHz": 34.1, "highest_NQR_line_MHz": 17.1}, "O1": {"Vzz_1e21_V_per_m2": 12.0, "asymmetry": 0.15, "Vzz_axis": "towards a neighbouring S", "isotope": "17O", "quadrupole_coupling_size_MHz": 7.42, "highest_NQR_line_MHz": 2.22}, "O2": {"Vzz_1e21_V_per_m2": 11.9, "asymmetry": 0.15, "Vzz_axis": "towards a neighbouring S", "isotope": "17O", "quadrupole_coupling_size_MHz": 7.37, "highest_NQR_line_MHz": 2.2}, "O3": {"Vzz_1e21_V_per_m2": 12.0, "asymmetry": 0.08, "Vzz_axis": "towards a neighbouring S", "isotope": "17O", "quadrupole_coupling_size_MHz": 7.41, "highest_NQR_line_MHz": 2.22}, "O4": {"Vzz_1e21_V_per_m2": 12.0, "asymmetry": 0.07, "Vzz_axis": "towards a neighbouring S", "isotope": "17O", "quadrupole_coupling_size_MHz": 7.41, "highest_NQR_line_MHz": 2.22}}}, "structure": {"cell": {"a": 4.662, "b": 5.49, "c": 6.842, "beta": 107.72}, "sites": [["Ba", "1a", 0, 0, 0], ["Ba", "1b", 0.3023, 0.5, 0.5545], ["S", "1a", 0.7249, 0, 0.4558], ["S", "1b", 0.5004, 0.5, 0.0907], ["O", "1a", 0.3807, 0, 0.4061], ["O", "1b", 0.1924, 0.5, 0.1302], ["O", "2c", 0.4853, 0.279, 0.9504], ["O", "2c", 0.8289, 0.2204, 0.598]], "relaxed_in": "r²SCAN", "starting_structure": "a calculated one from the Alexandria database"}, "ground_state": {"method": "r²SCAN", "program": "dft", "energy_above_hull_meV_per_atom": 100, "magnetic_order": "none"}, "notes_on_the_results": {"notes": ["By Löwdin's projections, O1's p orbital along the axis of Vzz holds 1.43 electrons, and the two across it 1.77 each on average; O3's p orbital along the axis of Vzz holds 1.43 electrons, and the two across it 1.77 each on average; O4's p orbital along the axis of Vzz holds 1.43 electrons, and the two across it 1.77 each on average. These counts move charge from anions to cations, so they compare only between sites with like neighbours, and to about 0.03 electron. In our tests such counts followed large changes of a gradient, but not always those of about 10%.", "Where the asymmetry is near 1, Vzz's sign and axis say little.", "The remaining notes are on the crystal's structure and ground state.", "Another structure of this formula, one from the Materials Project in space group P2_1/m, lies 14 meV per atom below the crystal."]}, "run_times": {"this_property": ["r²SCAN single point with electric field gradients (10 atoms, 240 k-points): 22 s on 4 vCPUs (AMD EPYC).", "r²SCAN single point (10 atoms, 240 k-points): 32 s on 4 vCPUs (AMD EPYC).", "Together these used 3.6 vCPU-minutes."]}}